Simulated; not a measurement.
{"formula": "SiCl4", "space_group": "P2_1/c", "property": "band gap under pressure", "method": {"name": "r²SCAN+rVV10, from cells of slightly less and more volume with the shape and atoms relaxed, at 0 K", "program": "dft", "known_error": "In our tests of r²SCAN on nine mostly stiff crystals without moments, the gap's dE/d ln V was on average 1.0 eV from the measured one and its dE/dP 7 meV per GPa, though a soft crystal's error per GPa can be many times that."}, "notes": ["Its molecules, chains or layers are only weakly bound to one another, so the modulus, and any slope per GPa, is rough.", "The remaining notes are on the crystal's structure and ground state.", "In a crystal of molecules, the gap in r²SCAN+rVV10 was typically 35 to 45% narrower than by G₀W₀ in our tests."], "caution": "Some of these results are doubtful; see the notes after them.", "values": {"gap_slope_with_pressure_meV_per_GPa": 10.7, "gap_slope_with_log_volume_eV": -0.08, "least_direct_gap_slope_with_log_volume_eV": -0.2, "hydrostatic_bulk_modulus_GPa": 7.8}, "structure": {"cell": {"a": 9.422, "b": 6.268, "c": 9.489, "beta": 102.29}, "sites": [["Si", "4e", 0.2485, 0.0746, 0.3615], ["Cl", "4e", 0.075, 0.0715, 0.1941], ["Cl", "4e", 0.1969, 0.5768, 0.0319], ["Cl", "4e", 0.3065, 0.1206, 0.9159], ["Cl", "4e", 0.4166, 0.5775, 0.8034]], "relaxed_in": "r²SCAN+rVV10", "starting_structure": "a calculated one from the Materials Project"}, "ground_state": {"method": "r²SCAN+rVV10", "program": "dft", "energy_above_hull_meV_per_atom": 0, "band_gap_eV": 6.21, "magnetic_order": "none"}, "notes_on_the_results": {"notes": ["With 2% less and more volume (steps of 0.02 in ln V), and the shape and atoms relaxed, the pressure changes by +0.17 and −0.15 GPa, which is a bulk modulus of 7.8 GPa. Each 1% of volume changes a by 0.35%, b by 0.30% and c by 0.36%, and the angles too.", "The r²SCAN+rVV10 gap changes by +2 meV when squeezed and by −1 meV when stretched, so dE/d ln V is −0.08 eV and dE/dP is 10.7 meV per GPa.", "The least direct gap changes by +4 meV when squeezed and by −3 meV when stretched, so its dE/d ln V is −0.20 eV and its dE/dP is 25.1 meV per GPa.", "A slope of under 1 eV in the volume is within the method's error, so even its sign is unsure."]}, "run_times": {"this_property": ["r²SCAN+rVV10 relaxation in a fixed cell, 9 runs (20 atoms, 72 k-points): from 10 s (3 steps) to 54 s (4 steps) on 16 vCPUs, summing to 3.0 min.", "r²SCAN+rVV10 single point with band energies, 3 runs (20 atoms, 18 k-points): from 6 s (bands at 27 k-points) to 16 s (bands at 42 k-points) on 16 vCPUs, summing to 31 s.", "Together these used 55 vCPU-minutes."]}}